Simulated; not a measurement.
{"material": "amorphous SiO₂/largely crystalline HfO₂ with an oxide layer of C, at 3.6×10¹⁴ cations/cm²", "family": "thinner and thicker dipole layers between amorphous silica and largely crystalline hafnia", "design": {"dopant": "C", "codopant": null, "share": 50, "cations": 4}, "added_cations_1e14_per_cm2": {"C": 3.63}, "method": "Learned potentials made this structure. NEP89 quenched the two films, and PET-MAD relaxed them, and then, with every mass set to 25 u, melted the middle of the stack at 5000 K, held it at 3200 K for 4.5 ps, cooled it to 1400 K in 9 ps and then to 100 K, and relaxed it. r²SCAN at 500 eV (PAW, Γ point, dipole correction) then relaxed it for up to 12 steps, towards 0.12 eV/Å. Atoms tagged 0 stayed where the potentials put them, and those tagged 2 moved as one body. The undoped stacks' and crystalline oxides' values were calculated beforehand in the DFT code, with the same PAW files. A threshold shift is the vacuum step of a blank, which is the same stack with a layer of HfO₂, less this stack's. In trials with C alone, at eight cations a cell, no chain of bonds joined the silica to the hafnia in 12 of 16 cells. The shift of such a cell is that of two separate faces with the oxide between them, and not of a bonded gate stack. About half of the carbon was free CO₂. The blank's layer has as many cations as this one. What HSE06 adds to the blank is taken from a blank with eight. No cell was tested for whether bonds still join the silica to the hafnia.", "check_against_measurements": "At this dose the method failed its check. With La, Al and Y, mean shifts from the blank were 0.165 V off, where predicting no shift gives 0.166, though the three came out in the measured order. From the stack with no layer, which wasn't the check's zero, they were 0.05 V off. The measured values were interpolated or scaled from other doses, and the other elements and quantities are unchecked at this one. No measured shift was compared for C.", "limits": "There is no silicon channel, gate metal or fixed charge, and the layer was put at the interface by hand. The potentials have no explicit long-range electrostatics. PET-MAD's energies favour large dipoles more than r²SCAN's do, so it probably exaggerates differences between layers. The slab's free faces can set its gap. The melt's height is fixed by an assumed volume for each oxide, which the added thickness mostly repeats.", "note": "This is one small glass. Its step scatters from glass to glass by 0.6 to 1.2 V, depending on the layer, so only the mean of many is a prediction. A state's shares are as the DFT code divides it among the atoms, and another division would give other shares.", "zero_of_the_shifts": "The blank only adds HfO₂ to HfO₂, which should shift nothing, yet its vacuum step lies 0.21 ± 0.05 V from that of the stack with no layer, for an unknown cause. So the zero of these shifts is unsure by about that much, and those from the blank were mostly more negative than the measured ones.", "r2SCAN": {"vacuum_step_hafnia_less_silica_eV": -1.293, "slab_gap_eV": 4.307, "highest_filled_state_shares": {"O": 0.95, "Si": 0.0, "Hf": 0.05, "C": 0.0}, "lowest_empty_state_shares": {"O": 0.39, "Si": 0.0, "Hf": 0.61, "C": 0.0}, "threshold_shift_V": -0.217, "largest_force_left_eV_per_angstrom": 0.317, "dopants": {"C": {"effective_coordination_number": 2.16, "oxygen_bond_angstrom": 1.186, "share_of_its_oxygens_on_Si": 0.22, "share_of_its_oxygens_on_Hf": 0.0}}, "Si_O_Si_bridges": 45, "oxygens_on_one_Si": 6, "O_O_bonds": 0}, "structure_from_the_learned_potentials": {"cell_angstrom": [10.5, 10.5, 29.0], "elements": "O O O O O O Si O Si Si Si O O O O O Si Si Si O O O O O O Si Si Si O O O Si O O O O Si O O O O Si O O O O Si Si O O Si Si O O Si O O O O O Si Si Si Si O O O Si O O O Si O O Hf O O Hf O Hf O O O Hf O Hf O O O O Hf O Hf Hf Hf Hf O O O O O O Hf O O O Hf O Hf O O O O Hf O O Hf Hf O O O Hf O O Hf O Hf O O O Hf Hf O O O Hf Hf O O O O Hf O O C O O C C O O O O O O C", "tags": "101110011011010001010010011000100001011110010000100011110011111001010101211122122221221112212111211211222111121122221212211221122111221221112221111111111111", "positions_angstrom": [[8.07, 2.664, 10.061], [5.072, 6.774, 6.739], [5.231, 6.536, 10.356], [7.756, 4.611, 11.732], [0.997, 8.246, 12.158], [7.881, 7.636, 6.402], [1.552, 8.604, 6.744], [6.178, 8.727, 11.07], [4.689, 5.13, 9.789], [4.148, 9.952, 6.577], [9.148, 10.095, 13.869], [1.178, 6.433, 10.24], [2.979, 3.093, 6.646], [3.631, 2.127, 12.573], [3.766, 5.393, 8.469], [9.77, 1.144, 8.834], [4.413, 2.364, 6.878], [6.818, 10.063, 11.669], [8.202, 1.289, 9.238], [3.896, 4.345, 10.992], [1.189, 4.68, 8.228], [5.832, 3.13, 6.57], [2.569, 10.29, 12.462], [2.469, 7.542, 7.609], [9.342, 5.638, 5.681], [0.933, 6.704, 11.83], [3.927, 0.606, 12.07], [9.357, 4.074, 6.128], [6.7, 7.83, 8.594], [0.802, 9.751, 7.608], [9.977, 6.107, 12.242], [0.252, 5.694, 9.089], [4.373, 0.968, 6.03], [9.897, 6.681, 8.089], [2.63, 5.498, 6.146], [7.97, 6.926, 10.649], [3.447, 0.871, 9.031], [5.937, 2.857, 11.708], [0.75, 10.079, 10.353], [6.084, 4.3, 9.539], [0.371, 1.85, 16.082], [7.42, 2.819, 6.85], [1.883, 1.278, 8.848], [4.713, 4.295, 13.557], [0.444, 3.66, 6.04], [4.423, 2.023, 8.466], [1.805, 4.212, 6.771], [0.62, 0.262, 8.847], [7.937, 9.73, 12.804], [3.784, 10.035, 8.17], [9.432, 7.019, 6.549], [6.34, 7.835, 7.016], [5.486, 0.208, 12.418], [9.627, 4.944, 9.966], [6.527, 7.48, 10.155], [1.092, 2.547, 13.992], [8.34, 2.939, 5.442], [7.462, 1.465, 7.783], [3.569, 6.542, 17.573], [3.927, 0.553, 10.483], [4.504, 3.426, 12.209], [8.83, 5.671, 11.174], [4.228, 4.777, 15.011], [3.541, 6.37, 7.194], [8.438, 3.956, 7.526], [7.534, 0.24, 10.316], [2.795, 9.296, 5.872], [6.973, 3.598, 10.722], [5.598, 9.187, 6.452], [10.456, 10.446, 12.931], [0.24, 7.899, 6.005], [1.084, 9.831, 11.939], [7.76, 3.123, 21.54], [3.417, 6.297, 14.662], [1.958, 5.734, 16.467], [3.712, 7.549, 12.825], [7.759, 10.124, 21.541], [3.921, 1.37, 22.037], [1.367, 1.606, 19.112], [1.256, 6.619, 23.132], [7.803, 1.372, 23.498], [10.288, 6.621, 21.739], [10.287, 3.12, 21.741], [7.837, 3.008, 19.516], [2.55, 4.869, 23.509], [1.256, 3.119, 23.133], [1.447, 4.599, 18.313], [4.229, 0.165, 14.891], [8.674, 10.319, 17.524], [7.803, 4.871, 23.496], [6.51, 3.118, 23.127], [3.556, 8.575, 19.887], [9.173, 4.87, 22.025], [2.628, 3.117, 19.401], [4.916, 5.034, 18.149], [7.774, 10.236, 19.39], [0.11, 1.369, 23.553], [1.121, 7.52, 16.312], [2.031, 6.03, 12.911], [5.364, 1.368, 23.558], [3.772, 1.34, 19.915], [6.501, 1.553, 19.435], [1.256, 10.118, 23.133], [0.109, 4.87, 23.555], [2.51, 6.623, 21.551], [6.36, 1.444, 16.689], [10.01, 4.703, 17.857], [9.068, 4.846, 19.842], [4.99, 1.148, 18.163], [10.286, 10.119, 21.742], [3.526, 10.197, 17.794], [4.148, 3.035, 17.983], [5.034, 10.119, 21.746], [6.51, 6.618, 23.126], [2.55, 1.372, 23.51], [5.363, 8.368, 23.558], [4.476, 8.325, 18.245], [9.173, 1.37, 22.025], [8.861, 3.034, 17.701], [2.508, 3.124, 21.55], [7.761, 6.623, 21.54], [7.782, 6.534, 19.388], [7.949, 5.844, 14.561], [2.551, 8.372, 23.507], [3.922, 8.369, 22.036], [8.527, 8.388, 19.809], [10.094, 8.475, 16.987], [5.363, 4.869, 23.558], [7.802, 8.371, 23.495], [5.97, 6.958, 18.633], [2.134, 10.296, 19.364], [8.266, 1.449, 16.433], [0.109, 8.368, 23.555], [5.034, 3.119, 21.746], [8.022, 3.594, 15.094], [6.51, 10.118, 23.127], [9.174, 8.369, 22.025], [5.986, 9.715, 18.575], [8.974, 1.334, 19.944], [3.878, 4.749, 19.887], [5.034, 6.618, 21.744], [3.921, 4.869, 22.037], [2.508, 10.125, 21.551], [6.731, 4.609, 18.914], [0.741, 2.207, 15.029], [2.927, 4.125, 15.682], [9.506, 9.068, 15.09], [7.984, 4.726, 14.824], [3.096, 6.702, 13.392], [8.654, 0.963, 14.595], [0.716, 9.299, 18.402], [9.164, 6.656, 17.824], [4.995, 8.694, 15.832], [0.131, 4.981, 16.077], [5.372, 4.958, 16.107], [4.615, 9.68, 15.334]]}, "structure_after_r2SCAN": {"cell_angstrom": [10.5, 10.5, 29.0], "elements": "O O O O O O Si O Si Si Si O O O O O Si Si Si O O O O O O Si Si Si O O O Si O O O O Si O O O O Si O O O O Si Si O O Si Si O O Si O O O O O Si Si Si Si O O O Si O O O Si O O Hf O O Hf O Hf O O O Hf O Hf O O O O Hf O Hf Hf Hf Hf O O O O O O Hf O O O Hf O Hf O O O O Hf O O Hf Hf O O O Hf O O Hf O Hf O O O Hf Hf O O O Hf Hf O O O O Hf O O C O O C C O O O O O O C", "tags": "101110011011010001010010011000100001011110010000100011110011111001010101211122122221221112212111211211222111121122221212211221122111221221112221111111111111", "positions_angstrom": [[8.088, 2.645, 10.091], [5.072, 6.774, 6.739], [5.304, 6.474, 10.352], [7.738, 4.612, 11.699], [0.691, 8.348, 12.236], [7.881, 7.636, 6.402], [1.552, 8.604, 6.744], [6.184, 8.707, 11.07], [4.712, 5.104, 9.759], [4.148, 9.952, 6.577], [9.014, 10.474, 13.714], [1.092, 6.574, 10.187], [2.979, 3.093, 6.646], [3.554, 2.155, 12.506], [3.766, 5.393, 8.469], [9.77, 1.144, 8.834], [4.413, 2.364, 6.878], [6.699, 10.113, 11.606], [8.202, 1.289, 9.238], [3.879, 4.324, 10.923], [1.189, 4.68, 8.228], [5.832, 3.13, 6.57], [2.435, 10.34, 12.42], [2.469, 7.542, 7.609], [9.342, 5.638, 5.681], [0.859, 6.828, 11.78], [3.817, 0.616, 12.056], [9.357, 4.074, 6.128], [6.7, 7.83, 8.594], [0.802, 9.751, 7.608], [9.984, 6.071, 12.222], [0.252, 5.694, 9.089], [4.373, 0.968, 6.03], [9.897, 6.681, 8.089], [2.63, 5.498, 6.146], [8.009, 6.923, 10.623], [3.447, 0.871, 9.031], [5.91, 2.847, 11.703], [0.704, 10.048, 10.315], [6.084, 4.235, 9.5], [0.406, 2.577, 15.538], [7.42, 2.819, 6.85], [1.883, 1.278, 8.848], [4.649, 4.333, 13.48], [0.444, 3.66, 6.04], [4.423, 2.023, 8.466], [1.805, 4.212, 6.771], [0.62, 0.262, 8.847], [7.85, 9.939, 12.714], [3.784, 10.035, 8.17], [9.432, 7.019, 6.549], [6.34, 7.835, 7.016], [5.36, 0.182, 12.423], [9.644, 4.909, 9.952], [6.555, 7.469, 10.155], [0.627, 3.33, 13.349], [8.34, 2.939, 5.442], [7.462, 1.465, 7.783], [3.235, 7.048, 17.235], [3.906, 0.539, 10.478], [4.461, 3.433, 12.165], [8.841, 5.648, 11.15], [4.121, 5.329, 14.628], [3.541, 6.37, 7.194], [8.438, 3.956, 7.526], [7.408, 0.256, 10.235], [2.795, 9.296, 5.872], [6.962, 3.571, 10.715], [5.598, 9.187, 6.452], [10.356, 10.724, 12.808], [0.24, 7.899, 6.005], [0.947, 9.906, 11.918], [7.338, 3.657, 21.19], [3.988, 6.796, 13.827], [1.549, 6.222, 16.295], [3.475, 7.9, 11.963], [7.337, 10.658, 21.19], [3.499, 1.903, 21.687], [0.961, 2.135, 18.783], [0.834, 7.152, 22.782], [7.382, 1.905, 23.147], [9.866, 7.154, 21.388], [9.865, 3.654, 21.39], [7.456, 3.526, 19.17], [2.129, 5.403, 23.158], [0.834, 3.652, 22.782], [0.998, 5.098, 17.996], [3.652, 0.514, 14.695], [8.232, 10.859, 17.19], [7.381, 5.404, 23.145], [6.088, 3.652, 22.777], [3.151, 9.093, 19.555], [8.751, 5.403, 21.674], [2.24, 3.622, 19.054], [4.562, 5.554, 17.827], [7.354, 10.766, 19.038], [-0.312, 1.902, 23.203], [0.792, 8.024, 16.203], [2.129, 6.254, 12.698], [4.942, 1.902, 23.208], [3.396, 1.88, 19.547], [6.117, 2.118, 18.933], [0.834, 10.652, 22.783], [-0.313, 5.404, 23.204], [2.088, 7.156, 21.201], [5.874, 1.83, 16.199], [9.553, 5.174, 17.468], [8.687, 5.344, 19.49], [4.562, 1.661, 17.732], [9.864, 10.652, 21.391], [3.101, 10.693, 17.447], [3.714, 3.562, 17.582], [4.612, 10.652, 21.395], [6.088, 7.151, 22.776], [2.129, 1.906, 23.159], [4.941, 8.901, 23.208], [4.087, 8.843, 17.93], [8.752, 1.903, 21.675], [8.414, 3.501, 17.298], [2.086, 3.657, 21.199], [7.339, 7.156, 21.19], [7.381, 7.042, 19.063], [7.412, 6.217, 14.07], [2.129, 8.905, 23.156], [3.501, 8.902, 21.685], [8.132, 8.917, 19.429], [9.712, 8.928, 16.836], [4.941, 5.402, 23.208], [7.38, 8.904, 23.144], [5.57, 7.488, 18.367], [1.746, 10.835, 19.048], [7.79, 1.927, 16.048], [-0.313, 8.901, 23.204], [4.612, 3.652, 21.395], [7.599, 3.995, 14.692], [6.088, 10.651, 22.777], [8.752, 8.902, 21.674], [5.558, 10.258, 18.258], [8.557, 1.862, 19.602], [3.475, 5.257, 19.533], [4.613, 7.152, 21.393], [3.499, 5.402, 21.686], [2.086, 10.658, 21.2], [6.354, 5.144, 18.606], [0.521, 2.962, 14.438], [2.653, 5.0, 15.199], [9.282, 9.495, 14.97], [7.498, 5.114, 14.381], [3.232, 7.048, 12.765], [8.496, 1.398, 14.325], [0.285, 9.826, 18.223], [8.733, 7.115, 17.491], [4.747, 9.175, 15.58], [-0.262, 5.498, 15.734], [5.148, 5.459, 15.847], [4.208, 10.104, 15.119]]}, "run_times": ["melt and quench of 2 cells with the learned potential PET-MAD, 64 runs (156 atoms): 2,138 to 4,787 s each on 4 vCPUs (AMD EPYC, Intel Xeon).", "r²SCAN relaxation, 121 runs (156 atoms): 128 to 679 s each on 16 vCPUs (AMD EPYC, Intel Xeon).", "HSE06 single point, 3 runs (156 atoms): 426 to 552 s each on 16 vCPUs (AMD EPYC)."]}